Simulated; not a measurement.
{"formula": "TmZnSn2", "space_group": "P4/nmm", "property": "orbital make-up of the electronic states", "method": {"name": "r²SCAN, with Löwdin's projections of the states", "program": "our DFT code", "known_error": "In our tests on 61 crystals, our DFT code and VASP agreed within 0.05 eV on a centre and 1 point on a share nine times in ten, but another choice of orbitals often changes a share by 10 to 60% of itself, and typically moves a centre by 0.1 eV, or by 0.3 for an early metal's d and 0.7 for a metal's p."}, "notes": ["Our DFT code projects the states on free atoms' orbitals, made orthogonal by Löwdin's method, and our own script averages over energy, so counts and shares are approximate.", "A shell's centre is the mean energy of the middle 80% of its filled states, over all its element's atoms, and its marks are the means around their 10% and 90% points. Its count includes its share of the bonds, so a formally empty shell has one too.", "In our tests against measurement (in arXiv:1505.05245 and arXiv:2007.11150), r²SCAN put the d states of Zn and Cd 1.6 to 3.2 eV too high.", "Energies are from the Fermi level, and states are counted down to −17 eV. A shell may have gaps between its marks, so its centre is a mean and needn't be a level. Weight in a distant band can pull a mark far out, and the centre too.", "Densities of states are of both spins, and are converged to about 5%, except beside narrow peaks and in dips. Those at the Fermi level are averaged over about 0.1 eV, so beside a steep edge they take in its tail.", "The rest of the states lies in shells that aren't named, such as most elements' outer s, or in no orbital, as between the atoms. Most metals' empty p shells aren't projected on, so their neighbours' counts and shares take in part of that weight.", "The d shell of Tm is wide enough to take in part of the neighbours' states, so its weight in the filled states and at the Fermi level can be too high.", "These states are calculated without spin–orbit coupling, which would split Sn 5p.", "The remaining notes are on the crystal's structure and ground state.", "Tm is calculated as trivalent, with its 4f electrons held in the core, so their moment and levels are left out. Its PAW file is pslibrary's, regenerated with an added f projector that was set by agreement with VASP.", "r²SCAN puts grey tin, the reference for Sn, about 0.1 eV per atom too far below white tin, the metal (against the real difference in Mehl et al., arXiv:2010.07168). So a metal's formation energy can be about 0.1 eV too high for each Sn atom, as our fit to measured intermetallics also finds, with a wide scatter. That changes its energy above the hull only where elemental Sn is a competing phase.", "The ground state's values with spin–orbit coupling are our DFT code's without it, plus the changes that VASP finds in r²SCAN, since our DFT code can't add it with our PAW files that hold 4f electrons in the core."], "structure": {"origin_choice": 2, "cell": {"a": 4.3, "c": 9.745}, "sites": [["Tm", "2c", 0.25, 0.25, 0.2496], ["Zn", "2a", 0.75, 0.25, 0], ["Sn", "2b", 0.75, 0.25, 0.5], ["Sn", "2c", 0.25, 0.25, 0.8179]], "relaxed_in": "r²SCAN", "starting_structure": "a calculated one from the Materials Project"}, "values": {"filled_shells": {"Tm 5d": {"electrons_per_atom": 2.5, "centre_eV": -2.49, "lower_mark_eV": -7.4, "upper_mark_eV": -0.4}, "Zn 3d": {"electrons_per_atom": 10.0, "centre_eV": -7.8, "lower_mark_eV": -8.2, "upper_mark_eV": -7.5}, "Sn 5s": {"electrons_per_atom": 1.4, "centre_eV": -7.45, "lower_mark_eV": -9.8, "upper_mark_eV": -3.1}, "Sn 5p": {"electrons_per_atom": 2.9, "centre_eV": -2.89, "lower_mark_eV": -7.0, "upper_mark_eV": -0.7}}, "states_at_the_fermi_level_per_eV_per_atom": 0.39, "mean_states_per_eV_per_atom_in_ranges_from_the_fermi_level": {"−1.5 to 0 eV": 0.45, "−0.3 to 0 eV": 0.4, "0 to 0.3 eV": 0.34, "0 to 1.5 eV": 0.28}, "shares_at_the_fermi_level_percent": {"Sn 5p": 44, "Tm 5d": 39, "Sn 5s": 6, "Zn 3d": 1, "the rest": 11}, "states_at_the_fermi_level_per_eV_per_atom_of_its_element": {"Tm 5d": 0.6, "Zn 3d": 0.011, "Sn 5s": 0.043, "Sn 5p": 0.34}}, "ground_state": {"method": "r²SCAN", "program": "our DFT code", "energy_above_hull_meV_per_atom": 33, "magnetic_order_without_4f_moments": "none"}, "notes_on_the_results": {"notes": ["Within 1.5 eV of the Fermi level the density of states, per eV and atom and averaged over about 0.1 eV, is highest (0.52) at the lower end of that range. Within 1.5 eV of the Fermi level it is lowest (0.20) at +0.70 eV."]}, "run_times": {"this_property": ["Our DFT code, r²SCAN single point with density of states (8 atoms, 256 k-points, 1,575-point k-mesh for the density of states): 14 s on 16 vCPUs (AMD EPYC)."]}}